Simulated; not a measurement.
{"formula": "MnNi4Sb", "space_group": "C2/m", "property": "Mössbauer parameters", "of": {"nucleus": "121Sb"}, "method": {"name": "r²SCAN", "program": "dft", "known_error": "In our tests its isomer shifts missed 16 measured ones by 0.5 mm/s on average, and its quadrupole couplings missed 83 measured ones of various elements, three of them Sb's, by 10% in the median."}, "notes": ["The parameters are for atoms at rest. Velocities are for the γ ray of 37.13 keV. The coupling is eQVzz, for the ground level's tabulated quadrupole moment Q of −543 mb (Stone, IAEA, INDC(NDS)-0833, 2021).", "The hyperfine field rests on the calculated magnetic order, leaves out its orbital and dipolar parts, and isn't given as a value. At Sb in Pd₂MnSb it was 15% too large (Phys. Rev. C 13, OSTI 7362589).", "The isomer shift is against InSb, from the density at the nucleus by a straight line that is fitted to the measured shifts of 16 sites. In our tests that line put InSb itself at +0.47 mm/s, and not at zero. How well it ranks similar crystals hasn't been tested.", "Spin–orbit coupling is left out, which can move the gradients at and beside Sb. In our tests it moved some heavy elements' by next to nothing, and Bi's in Bi₂Se₃ by over half.", "The gradients are those of the magnetic state, whose order, uneven filling of the orbitals or slight distortion can give a site a gradient or an asymmetry that the structure's symmetry forbids.", "The remaining notes are on the crystal's structure and ground state.", "r²SCAN can give a metal moments that are too large, or that the real one lacks, and can choose the wrong order."], "values": {"sites": {"Sb": {"isomer_shift_mm_per_s": 2.99, "quadrupole_coupling_mm_per_s": 2.02, "Vzz_1e21_V_per_m2": -4.61, "asymmetry": 0.71, "Vzz_axis": "towards a neighbouring Ni", "contact_hyperfine_field_T": null}}}, "structure": {"cell": {"a": 8.127, "b": 3.558, "c": 5.444, "beta": 108.17}, "sites": [["Mn", "2a", 0, 0, 0], ["Ni", "4i", 0.3307, 0, 0.1528], ["Ni", "4i", 0.3331, 0, 0.682], ["Sb", "2c", 0, 0, 0.5]], "relaxed_in": "r²SCAN", "starting_structure": "a calculated one from the Alexandria database"}, "ground_state": {"method": "r²SCAN", "program": "dft", "energy_above_hull_meV_per_atom": 104, "magnetic_order": "antiferromagnetic"}, "notes_on_the_results": {"notes": ["At Sb the calculation gives a contact hyperfine field of size 15.0 T.", "By Löwdin's projections, Sb's valence shell holds 1.60 s and 3.76 p electrons, of which the p orbital along the axis of Vzz holds 1.29 electrons, and the two across it 1.23 each on average. These counts move charge from anions to cations, so they compare only between sites with like neighbours, and to about 0.03 electron. In our tests an imbalance of under 0.2 electron followed the gradient poorly. In a few test crystals an s electron was worth about −19 mm/s of shift, and a p electron +1."]}, "run_times": {"this_property": ["r²SCAN single point with electric field gradients, 2 runs (12 atoms, spin-polarised): 66 s (560 k-points) and 2.7 min (1,260 k-points) on 16 vCPUs (AMD EPYC).", "r²SCAN single point (12 atoms, 560 k-points, spin-polarised): 92 s on 16 vCPUs (AMD EPYC).", "Together these used 86 vCPU-minutes."]}}